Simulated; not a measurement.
{"material": "amorphous Er₀.₆Si₀.₄O₁.₇ on GaN", "family": "amorphous insulators on GaN and silicon carbide", "design": {"channel": "GaN", "host": "Er", "guest": "Si", "share": 0.4, "nitrogen": 0}, "what": "one periodic stack of amorphous Er₀.₆Si₀.₄O₁.₇ and GaN(0001), with two interfaces", "formula": "Er24Ga120H18N120O77Si16", "method": "Quenched from the melt with the learned potential PET-MAD, and partly relaxed in r²SCAN (our DFT code) with the channel's inner planes held. The barriers use this stack's line-up, HSE06 edges for the channel, and dielectric-dependent PBE0 edges for the vibrating glass. The channel is two mirrored halves, whose backs are capped with hydrogen and face each other across a gap.", "check_against_measurements": {"summary": "Barriers for holes were compared with 18 photoemission values from three groups, mostly of simple oxides on GaN. A change of insulator within one group's values was 0.63 eV off, against 1.03 eV for predicting no change, but among the metal oxides alone it was hardly better than predicting no change. Barriers for electrons failed the same check (1.6 eV off, no better than no change), and oxynitrides, the interface's own dipole and the other properties are unchecked.", "properties": {"barrier for holes": {"bar": "missed, with an error in a change of 0.63 eV, where 0.5 was allowed and predicting no change gives 1.03", "least_change_taken_as_resolved": "0.65 eV"}}, "failed": {"barrier for electrons": "an error in a change of 1.63 eV, against a bar of 0.50 and 1.60 for predicting no change"}}, "known_limit": "Against 12 measured cases on GaN and SiC, ten of this method's conduction edges were within about 0.8 eV, as often high as low. MgO's was about 3 eV too low, and that of an oxide of Al and Ti 1.5 eV too high. So a change in the barrier for electrons between insulators was no better than predicting none. Where our DFT code holds a lanthanide's 4f shell in the core, it uses pslibrary's PAW files with an added f projector. That projector was set by agreement with VASP, so a repeat in VASP isn't wholly independent.", "caveats": ["The learned potential treated Er as Y. DFT has Er with its 4f shell in the core, so the edges leave out any 4f levels.", "By our own rule, a cell is partly crystallised if its cations' strongest Bragg peak is over half a perfect crystal's. Glassy ones have 0.15 to 0.4 of it, and some lie between.", "The hybrid's gaps of these glasses can miss those of real films by about 2 eV either way. Silica's is 9.9 eV against a measured 8.9 (Afanas'ev and Stesmans, 2000), and MgO's barriers on GaN are 2.3 eV for holes and 0.1 for electrons, against a measured 1.2 and 2.8 (Supardan and colleagues, 2019)."], "quench_ps": 13.8, "partly_crystallised": false, "strongest_bragg_peak_of_the_cations": 0.204, "barriers_ev": {"electrons": 2.143, "holes": 1.553}, "r2scan_gap_at_one_k_point_ev": 2.242, "largest_force_left_ev_angstrom": 0.047, "structure_from_learned_potential": {"lattice_angstrom": [[9.567, 5.524, 0.0], [-9.567, 5.524, 0.0], [0.0, 0.0, 45.716]], "sites_fractional": [["Ga", 0.9975, 0.5002, 0.6112], ["Ga", 0.1703, 0.8361, 0.6195], ["Ga", 0.0006, 0.0038, 0.6108], ["Ga", 0.1708, 0.3324, 0.6123], ["Ga", 0.3354, 0.6656, 0.6131], ["Ga", 0.3332, 0.1647, 0.6146], ["Ga", 0.5029, 0.5034, 0.6096], ["Ga", 0.6681, 0.8365, 0.6126], ["Ga", 0.5014, 0.9982, 0.6205], ["Ga", 0.6672, 0.3372, 0.6129], ["Ga", 0.8338, 0.6709, 0.61], ["Ga", 0.8378, 0.1695, 0.6132], ["N", 0.1671, 0.6697, 0.6017], ["N", 0.3357, 0.9992, 0.602], ["N", 0.1701, 0.1671, 0.5988], ["N", 0.335, 0.5015, 0.5982], ["N", 0.5004, 0.8372, 0.6011], ["N", 0.4989, 0.3327, 0.5994], ["N", 0.6681, 0.6706, 0.5974], ["N", 0.832, 0.0017, 0.5985], ["N", 0.6662, 0.1673, 0.6013], ["N", 0.8337, 0.5037, 0.5983], ["N", 0.0051, 0.8353, 0.5993], ["N", 0.0043, 0.3361, 0.599], ["Ga", 0.167, 0.6688, 0.5578], ["Ga", 0.3338, 0.9991, 0.5588], ["Ga", 0.168, 0.1668, 0.5565], ["Ga", 0.333, 0.5004, 0.5561], ["Ga", 0.5001, 0.8354, 0.5578], ["Ga", 0.4994, 0.3321, 0.5567], ["Ga", 0.667, 0.6678, 0.5555], ["Ga", 0.8329, 0.0001, 0.5563], ["Ga", 0.6653, 0.1653, 0.558], ["Ga", 0.833, 0.5001, 0.5559], ["Ga", 0.0023, 0.8339, 0.557], ["Ga", 0.0004, 0.3331, 0.5565], ["N", 0.0, 0.5, 0.5429], ["N", 0.1667, 0.8333, 0.5429], ["N", 0.0, 0.0, 0.5429], ["N", 0.1667, 0.3333, 0.5429], ["N", 0.3333, 0.6667, 0.5429], ["N", 0.3333, 0.1667, 0.5429], ["N", 0.5, 0.5, 0.5429], ["N", 0.6667, 0.8333, 0.5429], ["N", 0.5, 0.0, 0.5429], ["N", 0.6667, 0.3333, 0.5429], ["N", 0.8333, 0.6667, 0.5429], ["N", 0.8333, 0.1667, 0.5429], ["Ga", 0.0, 0.5, 0.5001], ["Ga", 0.1667, 0.8333, 0.5001], ["Ga", 0.0, 0.0, 0.5001], ["Ga", 0.1667, 0.3333, 0.5001], ["Ga", 0.3333, 0.6667, 0.5001], ["Ga", 0.3333, 0.1667, 0.5001], ["Ga", 0.5, 0.5, 0.5001], ["Ga", 0.6667, 0.8333, 0.5001], ["Ga", 0.5, 0.0, 0.5001], ["Ga", 0.6667, 0.3333, 0.5001], ["Ga", 0.8333, 0.6667, 0.5001], ["Ga", 0.8333, 0.1667, 0.5001], ["N", 0.1667, 0.6667, 0.4861], ["N", 0.3333, 1.0, 0.4861], ["N", 0.1667, 0.1667, 0.4861], ["N", 0.3333, 0.5, 0.4861], ["N", 0.5, 0.8333, 0.4861], ["N", 0.5, 0.3333, 0.4861], ["N", 0.6667, 0.6667, 0.4861], ["N", 0.8333, 1.0, 0.4861], ["N", 0.6667, 0.1667, 0.4861], ["N", 0.8333, 0.5, 0.4861], ["N", 0.0, 0.8333, 0.4861], ["N", 1.0, 0.3333, 0.4861], ["Ga", 0.1667, 0.6667, 0.4433], ["Ga", 0.3333, 1.0, 0.4433], ["Ga", 0.1667, 0.1667, 0.4433], ["Ga", 0.3333, 0.5, 0.4433], ["Ga", 0.5, 0.8333, 0.4433], ["Ga", 0.5, 0.3333, 0.4433], ["Ga", 0.6667, 0.6667, 0.4433], ["Ga", 0.8333, 1.0, 0.4433], ["Ga", 0.6667, 0.1667, 0.4433], ["Ga", 0.8333, 0.5, 0.4433], ["Ga", 0.0, 0.8333, 0.4433], ["Ga", 1.0, 0.3333, 0.4433], ["N", 0.0, 0.5, 0.4293], ["N", 0.1667, 0.8333, 0.4293], ["N", 0.0, 0.0, 0.4293], ["N", 0.1667, 0.3333, 0.4293], ["N", 0.3333, 0.6667, 0.4293], ["N", 0.3333, 0.1667, 0.4293], ["N", 0.5, 0.5, 0.4293], ["N", 0.6667, 0.8333, 0.4293], ["N", 0.5, 0.0, 0.4293], ["N", 0.6667, 0.3333, 0.4293], ["N", 0.8333, 0.6667, 0.4293], ["N", 0.8333, 0.1667, 0.4293], ["Ga", 0.0, 0.5, 0.3865], ["Ga", 0.1667, 0.8333, 0.3865], ["Ga", 0.0, 0.0, 0.3865], ["Ga", 0.1667, 0.3333, 0.3865], ["Ga", 0.3333, 0.6667, 0.3865], ["Ga", 0.3333, 0.1667, 0.3865], ["Ga", 0.5, 0.5, 0.3865], ["Ga", 0.6667, 0.8333, 0.3865], ["Ga", 0.5, 0.0, 0.3865], ["Ga", 0.6667, 0.3333, 0.3865], ["Ga", 0.8333, 0.6667, 0.3865], ["Ga", 0.8333, 0.1667, 0.3865], ["N", 0.1667, 0.6667, 0.3725], ["N", 0.3333, 1.0, 0.3725], ["N", 0.1667, 0.1667, 0.3725], ["N", 0.3333, 0.5, 0.3725], ["N", 0.5, 0.8333, 0.3725], ["N", 0.5, 0.3333, 0.3725], ["N", 0.6667, 0.6667, 0.3725], ["N", 0.8333, 1.0, 0.3725], ["N", 0.6667, 0.1667, 0.3725], ["N", 0.8333, 0.5, 0.3725], ["N", 0.0, 0.8333, 0.3725], ["N", 1.0, 0.3333, 0.3725], ["H", 0.3333, 1.0, 0.3502], ["H", 0.1667, 0.1667, 0.3502], ["H", 0.3333, 0.5, 0.3502], ["H", 0.5, 0.8333, 0.3502], ["H", 0.6667, 0.6667, 0.3502], ["H", 0.6667, 0.1667, 0.3502], ["H", 0.8333, 0.5, 0.3502], ["H", 0.0, 0.8333, 0.3502], ["H", 1.0, 0.3333, 0.3502], ["Ga", 0.0046, 0.5028, 0.0025], ["Ga", 0.1667, 0.8304, 0.9999], ["Ga", 0.9997, 0.9948, 0.9983], ["Ga", 0.1723, 0.3325, 0.998], ["Ga", 0.3395, 0.6709, 0.0003], ["Ga", 0.3343, 0.1666, 0.9986], ["Ga", 0.5037, 0.5031, 0.0006], ["Ga", 0.6673, 0.8368, 0.0035], ["Ga", 0.5044, 0.0028, 0.9974], ["Ga", 0.6776, 0.3369, 0.9962], ["Ga", 0.8328, 0.6669, 0.0041], ["Ga", 0.8373, 0.1661, 0.0006], ["N", 0.1704, 0.6683, 0.015], ["N", 0.3359, 0.0006, 0.0127], ["N", 0.167, 0.1648, 0.0129], ["N", 0.3359, 0.4983, 0.0137], ["N", 0.5015, 0.8397, 0.0148], ["N", 0.5075, 0.3348, 0.0112], ["N", 0.6652, 0.6661, 0.0164], ["N", 0.8383, 0.0007, 0.0149], ["N", 0.6699, 0.1701, 0.0128], ["N", 0.8346, 0.499, 0.0144], ["N", 0.0018, 0.833, 0.0147], ["N", 0.0065, 0.3347, 0.0136], ["Ga", 0.1675, 0.6676, 0.0571], ["Ga", 0.3342, 0.0002, 0.0558], ["Ga", 0.1665, 0.1664, 0.0559], ["Ga", 0.3332, 0.4994, 0.0565], ["Ga", 0.4996, 0.8348, 0.057], ["Ga", 0.5016, 0.3333, 0.0556], ["Ga", 0.6657, 0.6662, 0.0581], ["Ga", 0.8349, 0.0004, 0.057], ["Ga", 0.6665, 0.1671, 0.0559], ["Ga", 0.8326, 0.4985, 0.0571], ["Ga", 0.0012, 0.8345, 0.0571], ["Ga", 0.0015, 0.3331, 0.0565], ["N", 0.0, 0.5, 0.0708], ["N", 0.1667, 0.8333, 0.0708], ["N", 0.0, 0.0, 0.0708], ["N", 0.1667, 0.3333, 0.0708], ["N", 0.3333, 0.6667, 0.0708], ["N", 0.3333, 0.1667, 0.0708], ["N", 0.5, 0.5, 0.0708], ["N", 0.6667, 0.8333, 0.0708], ["N", 0.5, 0.0, 0.0708], ["N", 0.6667, 0.3333, 0.0708], ["N", 0.8333, 0.6667, 0.0708], ["N", 0.8333, 0.1667, 0.0708], ["Ga", 0.0, 0.5, 0.1136], ["Ga", 0.1667, 0.8333, 0.1136], ["Ga", 0.0, 0.0, 0.1136], ["Ga", 0.1667, 0.3333, 0.1136], ["Ga", 0.3333, 0.6667, 0.1136], ["Ga", 0.3333, 0.1667, 0.1136], ["Ga", 0.5, 0.5, 0.1136], ["Ga", 0.6667, 0.8333, 0.1136], ["Ga", 0.5, 0.0, 0.1136], ["Ga", 0.6667, 0.3333, 0.1136], ["Ga", 0.8333, 0.6667, 0.1136], ["Ga", 0.8333, 0.1667, 0.1136], ["N", 0.1667, 0.6667, 0.1276], ["N", 0.3333, 1.0, 0.1276], ["N", 0.1667, 0.1667, 0.1276], ["N", 0.3333, 0.5, 0.1276], ["N", 0.5, 0.8333, 0.1276], ["N", 0.5, 0.3333, 0.1276], ["N", 0.6667, 0.6667, 0.1276], ["N", 0.8333, 1.0, 0.1276], ["N", 0.6667, 0.1667, 0.1276], ["N", 0.8333, 0.5, 0.1276], ["N", 0.0, 0.8333, 0.1276], ["N", 1.0, 0.3333, 0.1276], ["Ga", 0.1667, 0.6667, 0.1704], ["Ga", 0.3333, 1.0, 0.1704], ["Ga", 0.1667, 0.1667, 0.1704], ["Ga", 0.3333, 0.5, 0.1704], ["Ga", 0.5, 0.8333, 0.1704], ["Ga", 0.5, 0.3333, 0.1704], ["Ga", 0.6667, 0.6667, 0.1704], ["Ga", 0.8333, 1.0, 0.1704], ["Ga", 0.6667, 0.1667, 0.1704], ["Ga", 0.8333, 0.5, 0.1704], ["Ga", 0.0, 0.8333, 0.1704], ["Ga", 1.0, 0.3333, 0.1704], ["N", 0.0, 0.5, 0.1844], ["N", 0.1667, 0.8333, 0.1844], ["N", 0.0, 0.0, 0.1844], ["N", 0.1667, 0.3333, 0.1844], ["N", 0.3333, 0.6667, 0.1844], ["N", 0.3333, 0.1667, 0.1844], ["N", 0.5, 0.5, 0.1844], ["N", 0.6667, 0.8333, 0.1844], ["N", 0.5, 0.0, 0.1844], ["N", 0.6667, 0.3333, 0.1844], ["N", 0.8333, 0.6667, 0.1844], ["N", 0.8333, 0.1667, 0.1844], ["Ga", 0.0, 0.5, 0.2272], ["Ga", 0.1667, 0.8333, 0.2272], ["Ga", 0.0, 0.0, 0.2272], ["Ga", 0.1667, 0.3333, 0.2272], ["Ga", 0.3333, 0.6667, 0.2272], ["Ga", 0.3333, 0.1667, 0.2272], ["Ga", 0.5, 0.5, 0.2272], ["Ga", 0.6667, 0.8333, 0.2272], ["Ga", 0.5, 0.0, 0.2272], ["Ga", 0.6667, 0.3333, 0.2272], ["Ga", 0.8333, 0.6667, 0.2272], ["Ga", 0.8333, 0.1667, 0.2272], ["N", 0.1667, 0.6667, 0.2412], ["N", 0.3333, 1.0, 0.2412], ["N", 0.1667, 0.1667, 0.2412], ["N", 0.3333, 0.5, 0.2412], ["N", 0.5, 0.8333, 0.2412], ["N", 0.5, 0.3333, 0.2412], ["N", 0.6667, 0.6667, 0.2412], ["N", 0.8333, 1.0, 0.2412], ["N", 0.6667, 0.1667, 0.2412], ["N", 0.8333, 0.5, 0.2412], ["N", 0.0, 0.8333, 0.2412], ["N", 1.0, 0.3333, 0.2412], ["H", 0.3333, 1.0, 0.2636], ["H", 0.1667, 0.1667, 0.2636], ["H", 0.3333, 0.5, 0.2636], ["H", 0.5, 0.8333, 0.2636], ["H", 0.6667, 0.6667, 0.2636], ["H", 0.6667, 0.1667, 0.2636], ["H", 0.8333, 0.5, 0.2636], ["H", 0.0, 0.8333, 0.2636], ["H", 1.0, 0.3333, 0.2636], ["O", 0.2491, 0.3962, 0.8953], ["Er", 0.3204, 0.9966, 0.9347], ["Si", 0.5946, 0.5025, 0.8632], ["O", 0.2079, 0.669, 0.6966], ["Si", 0.5009, 0.1909, 0.8725], ["O", 0.1532, 0.8312, 0.9599], ["O", 0.6523, 0.8071, 0.9644], ["Er", 0.3846, 0.2669, 0.8139], ["O", 0.8113, 0.7067, 0.6516], ["O", 0.3498, 0.167, 0.6549], ["O", 0.1252, 0.2454, 0.7542], ["O", 0.0796, 0.8121, 0.6579], ["Er", 0.1301, 0.9858, 0.8577], ["O", 0.3345, 0.6635, 0.9616], ["Si", 0.1367, 0.2869, 0.8704], ["O", 0.3779, 0.4351, 0.7896], ["O", 0.795, 0.0314, 0.7646], ["Er", 0.8218, 0.2575, 0.8368], ["O", 0.7402, 0.7498, 0.9194], ["O", 0.8746, 0.1797, 0.6525], ["O", 0.7514, 0.0359, 0.8342], ["O", 0.8403, 0.157, 0.9613], ["Er", 0.0797, 0.58, 0.8685], ["Si", 0.6731, 0.6847, 0.9518], ["O", 0.24, 0.6446, 0.8987], ["O", 0.9361, 0.8484, 0.6999], ["Si", 0.6515, 0.6741, 0.665], ["Er", 0.7648, 0.8685, 0.7296], ["O", 0.6938, 0.3904, 0.6517], ["O", 0.6181, 0.405, 0.7963], ["O", 0.9152, 0.5752, 0.9141], ["Er", 0.6921, 0.1432, 0.9275], ["O", 0.2178, 0.5242, 0.76], ["O", 0.9501, 0.9688, 0.8299], ["O", 0.8998, 0.4895, 0.8337], ["O", 0.7587, 0.6003, 0.8557], ["Si", 0.8891, 0.6305, 0.8349], ["O", 0.5345, 0.5072, 0.8948], ["O", 0.0034, 0.5159, 0.962], ["O", 0.5316, 0.5272, 0.6502], ["O", 0.9691, 0.4783, 0.6523], ["Er", 0.6128, 0.9423, 0.7924], ["O", 0.6376, 0.1728, 0.8744], ["O", 0.0743, 0.1357, 0.8861], ["O", 0.286, 0.4402, 0.7111], ["O", 0.7854, 0.0181, 0.9112], ["O", 0.0328, 0.3707, 0.7211], ["Er", 0.6758, 0.4726, 0.7226], ["Er", 0.5929, 0.5995, 0.7928], ["O", 0.8644, 0.5451, 0.6965], ["Er", 0.4315, 0.0828, 0.6878], ["O", 0.913, 0.3421, 0.9178], ["O", 0.6758, 0.8016, 0.8153], ["Er", 0.9783, 0.7894, 0.9312], ["Er", 0.0734, 0.7546, 0.7094], ["O", 0.1841, 0.3298, 0.9561], ["O", 0.7762, 0.8492, 0.8703], ["O", 0.5122, 0.0254, 0.9568], ["Si", 0.3482, 0.7617, 0.6752], ["Si", 0.174, 0.3911, 0.7382], ["O", 0.7844, 0.285, 0.6911], ["Er", 0.861, 0.2418, 0.7519], ["Er", 0.1231, 0.4449, 0.6777], ["O", 0.602, 0.0716, 0.6605], ["Er", 0.1803, 0.519, 0.9367], ["O", 0.4492, 0.1963, 0.9057], ["Er", 0.271, 0.9673, 0.768], ["Er", 0.1963, 0.4436, 0.8069], ["O", 0.21, 0.2818, 0.8393], ["Er", 0.3802, 0.724, 0.741], ["Si", 0.7545, 0.1311, 0.6773], ["O", 0.552, 0.341, 0.8552], ["O", 0.1471, 0.9239, 0.902], ["Si", 0.7893, 0.9129, 0.8384], ["O", 0.6466, 0.8074, 0.6527], ["O", 0.508, 0.5418, 0.8402], ["O", 0.6772, 0.1847, 0.7965], ["O", 0.4919, 0.2924, 0.7059], ["O", 0.029, 0.342, 0.8609], ["O", 0.3459, 0.8787, 0.6532], ["Er", 0.0146, 0.0916, 0.7891], ["O", 0.4703, 0.829, 0.699], ["O", 0.5433, 0.804, 0.8959], ["Si", 0.704, 0.858, 0.9006], ["O", 0.9851, 0.9922, 0.6503], ["O", 0.763, 0.6476, 0.7534], ["O", 0.0354, 0.7487, 0.8493], ["O", 0.3347, 0.1742, 0.9582], ["O", 0.2522, 0.6028, 0.8392], ["O", 0.9937, 0.9789, 0.9577], ["Si", 0.8263, 0.4259, 0.6717], ["Si", 0.9579, 0.8518, 0.6651], ["O", 0.7183, 0.3324, 0.7507], ["O", 0.2709, 0.9469, 0.7197], ["O", 0.9398, 0.8995, 0.763], ["O", 0.3659, 0.0933, 0.8517], ["O", 0.8022, 0.6654, 0.9641], ["O", 0.4011, 0.8729, 0.7739], ["O", 0.5327, 0.5294, 0.9577], ["O", 0.4532, 0.1736, 0.7734], ["O", 0.7272, 0.3541, 0.9537], ["O", 0.5731, 0.7549, 0.759], ["Er", 0.3752, 0.355, 0.6781], ["O", 0.9712, 0.2835, 0.7969], ["Si", 0.6182, 0.2755, 0.7797], ["Si", 0.8804, 0.4486, 0.9368], ["Er", 0.9917, 0.1414, 0.9336], ["O", 0.8666, 0.6872, 0.8035], ["O", 0.1992, 0.337, 0.6518], ["O", 0.3244, 0.6328, 0.6536], ["Si", 0.9127, 0.7445, 0.7702], ["Er", 0.3916, 0.3499, 0.928], ["O", 0.1975, 0.0651, 0.8006], ["Er", 0.3982, 0.6171, 0.8743], ["O", 0.6411, 0.6466, 0.6995], ["O", 0.0501, 0.743, 0.7582], ["O", 0.7699, 0.0536, 0.7056]]}, "structure_after_r2scan": {"lattice_angstrom": [[9.567, 5.524, 0.0], [-9.567, 5.524, 0.0], [0.0, 0.0, 45.716]], "sites_fractional": [["Ga", 0.9951, 0.497, 0.6124], ["Ga", 0.1705, 0.8327, 0.6215], ["Ga", 0.9978, 0.0005, 0.6119], ["Ga", 0.1681, 0.3303, 0.6133], ["Ga", 0.3317, 0.6624, 0.6143], ["Ga", 0.3303, 0.1617, 0.6148], ["Ga", 0.5003, 0.5003, 0.6101], ["Ga", 0.6643, 0.8331, 0.613], ["Ga", 0.5032, 0.0005, 0.6192], ["Ga", 0.6656, 0.3354, 0.6132], ["Ga", 0.8321, 0.6695, 0.6107], ["Ga", 0.8355, 0.1665, 0.6128], ["N", 0.1642, 0.6668, 0.6022], ["N", 0.3345, 0.9969, 0.6024], ["N", 0.1669, 0.1646, 0.5993], ["N", 0.3329, 0.4995, 0.5988], ["N", 0.4967, 0.8345, 0.6013], ["N", 0.4969, 0.3303, 0.5997], ["N", 0.6658, 0.6678, 0.5978], ["N", 0.8295, 0.9978, 0.5987], ["N", 0.6662, 0.1675, 0.6007], ["N", 0.8324, 0.5024, 0.599], ["N", 0.0043, 0.8334, 0.6002], ["N", 0.0025, 0.3342, 0.5993], ["Ga", 0.1664, 0.6684, 0.5583], ["Ga", 0.3333, 0.9986, 0.5589], ["Ga", 0.1673, 0.1666, 0.5569], ["Ga", 0.3327, 0.5002, 0.5565], ["Ga", 0.4993, 0.8346, 0.5579], ["Ga", 0.4991, 0.3318, 0.5569], ["Ga", 0.6669, 0.6675, 0.5557], ["Ga", 0.8327, 0.9995, 0.5565], ["Ga", 0.6656, 0.1657, 0.5577], ["Ga", 0.8332, 0.5002, 0.5563], ["Ga", 0.0023, 0.8338, 0.5575], ["Ga", 0.0006, 0.3333, 0.5568], ["N", 0.0, 0.5, 0.5429], ["N", 0.1667, 0.8333, 0.5429], ["N", 0.0, 0.0, 0.5429], ["N", 0.1667, 0.3333, 0.5429], ["N", 0.3333, 0.6667, 0.5429], ["N", 0.3333, 0.1667, 0.5429], ["N", 0.5, 0.5, 0.5429], ["N", 0.6667, 0.8333, 0.5429], ["N", 0.5, 0.0, 0.5429], ["N", 0.6667, 0.3333, 0.5429], ["N", 0.8333, 0.6667, 0.5429], ["N", 0.8333, 0.1667, 0.5429], ["Ga", 0.0, 0.5, 0.5001], ["Ga", 0.1667, 0.8333, 0.5001], ["Ga", 0.0, 0.0, 0.5001], ["Ga", 0.1667, 0.3333, 0.5001], ["Ga", 0.3333, 0.6667, 0.5001], ["Ga", 0.3333, 0.1667, 0.5001], ["Ga", 0.5, 0.5, 0.5001], ["Ga", 0.6667, 0.8333, 0.5001], ["Ga", 0.5, 0.0, 0.5001], ["Ga", 0.6667, 0.3333, 0.5001], ["Ga", 0.8333, 0.6667, 0.5001], ["Ga", 0.8333, 0.1667, 0.5001], ["N", 0.1667, 0.6667, 0.4861], ["N", 0.3333, 1.0, 0.4861], ["N", 0.1667, 0.1667, 0.4861], ["N", 0.3333, 0.5, 0.4861], ["N", 0.5, 0.8333, 0.4861], ["N", 0.5, 0.3333, 0.4861], ["N", 0.6667, 0.6667, 0.4861], ["N", 0.8333, 1.0, 0.4861], ["N", 0.6667, 0.1667, 0.4861], ["N", 0.8333, 0.5, 0.4861], ["N", 0.0, 0.8333, 0.4861], ["N", 1.0, 0.3333, 0.4861], ["Ga", 0.1667, 0.6667, 0.4433], ["Ga", 0.3333, 1.0, 0.4433], ["Ga", 0.1667, 0.1667, 0.4433], ["Ga", 0.3333, 0.5, 0.4433], ["Ga", 0.5, 0.8333, 0.4433], ["Ga", 0.5, 0.3333, 0.4433], ["Ga", 0.6667, 0.6667, 0.4433], ["Ga", 0.8333, 1.0, 0.4433], ["Ga", 0.6667, 0.1667, 0.4433], ["Ga", 0.8333, 0.5, 0.4433], ["Ga", 0.0, 0.8333, 0.4433], ["Ga", 1.0, 0.3333, 0.4433], ["N", 0.0, 0.5, 0.4293], ["N", 0.1667, 0.8333, 0.4293], ["N", 0.0, 0.0, 0.4293], ["N", 0.1667, 0.3333, 0.4293], ["N", 0.3333, 0.6667, 0.4293], ["N", 0.3333, 0.1667, 0.4293], ["N", 0.5, 0.5, 0.4293], ["N", 0.6667, 0.8333, 0.4293], ["N", 0.5, 0.0, 0.4293], ["N", 0.6667, 0.3333, 0.4293], ["N", 0.8333, 0.6667, 0.4293], ["N", 0.8333, 0.1667, 0.4293], ["Ga", 0.0, 0.5, 0.3865], ["Ga", 0.1667, 0.8333, 0.3865], ["Ga", 0.0, 0.0, 0.3865], ["Ga", 0.1667, 0.3333, 0.3865], ["Ga", 0.3333, 0.6667, 0.3865], ["Ga", 0.3333, 0.1667, 0.3865], ["Ga", 0.5, 0.5, 0.3865], ["Ga", 0.6667, 0.8333, 0.3865], ["Ga", 0.5, 0.0, 0.3865], ["Ga", 0.6667, 0.3333, 0.3865], ["Ga", 0.8333, 0.6667, 0.3865], ["Ga", 0.8333, 0.1667, 0.3865], ["N", 0.1667, 0.6667, 0.3725], ["N", 0.3333, 1.0, 0.3725], ["N", 0.1667, 0.1667, 0.3725], ["N", 0.3333, 0.5, 0.3725], ["N", 0.5, 0.8333, 0.3725], ["N", 0.5, 0.3333, 0.3725], ["N", 0.6667, 0.6667, 0.3725], ["N", 0.8333, 1.0, 0.3725], ["N", 0.6667, 0.1667, 0.3725], ["N", 0.8333, 0.5, 0.3725], ["N", 0.0, 0.8333, 0.3725], ["N", 1.0, 0.3333, 0.3725], ["H", 0.3333, 1.0, 0.3502], ["H", 0.1667, 0.1667, 0.3502], ["H", 0.3333, 0.5, 0.3502], ["H", 0.5, 0.8333, 0.3502], ["H", 0.6667, 0.6667, 0.3502], ["H", 0.6667, 0.1667, 0.3502], ["H", 0.8333, 0.5, 0.3502], ["H", 0.0, 0.8333, 0.3502], ["H", 1.0, 0.3333, 0.3502], ["Ga", 0.003, 0.5024, 0.0024], ["Ga", 0.1654, 0.8309, 0.9997], ["Ga", 0.9978, 0.9945, 0.9983], ["Ga", 0.1691, 0.3316, 0.9975], ["Ga", 0.3359, 0.6677, 0.9992], ["Ga", 0.3326, 0.1674, 0.9989], ["Ga", 0.5024, 0.5022, 0.0004], ["Ga", 0.6646, 0.8351, 0.0031], ["Ga", 0.5016, 0.0029, 0.997], ["Ga", 0.6752, 0.336, 0.9967], ["Ga", 0.8309, 0.6667, 0.004], ["Ga", 0.8348, 0.165, 0.0005], ["N", 0.1691, 0.6684, 0.0146], ["N", 0.3343, 0.0012, 0.0127], ["N", 0.1647, 0.1645, 0.0129], ["N", 0.3342, 0.4965, 0.0134], ["N", 0.498, 0.8379, 0.014], ["N", 0.5059, 0.3345, 0.0116], ["N", 0.6634, 0.6654, 0.0163], ["N", 0.8357, 0.9991, 0.0146], ["N", 0.6678, 0.1689, 0.0128], ["N", 0.8333, 0.4991, 0.0143], ["N", 0.0003, 0.8327, 0.0146], ["N", 0.0042, 0.3339, 0.0134], ["Ga", 0.1676, 0.6677, 0.0568], ["Ga", 0.334, 0.0002, 0.0558], ["Ga", 0.1661, 0.1665, 0.0559], ["Ga", 0.3329, 0.4992, 0.0562], ["Ga", 0.4988, 0.8344, 0.0565], ["Ga", 0.5014, 0.3334, 0.0557], ["Ga", 0.6655, 0.6662, 0.058], ["Ga", 0.8345, 0.0002, 0.0569], ["Ga", 0.6661, 0.1667, 0.0558], ["Ga", 0.8325, 0.4987, 0.057], ["Ga", 0.001, 0.8345, 0.0569], ["Ga", 0.0013, 0.333, 0.0564], ["N", 0.0, 0.5, 0.0708], ["N", 0.1667, 0.8333, 0.0708], ["N", 0.0, 0.0, 0.0708], ["N", 0.1667, 0.3333, 0.0708], ["N", 0.3333, 0.6667, 0.0708], ["N", 0.3333, 0.1667, 0.0708], ["N", 0.5, 0.5, 0.0708], ["N", 0.6667, 0.8333, 0.0708], ["N", 0.5, 0.0, 0.0708], ["N", 0.6667, 0.3333, 0.0708], ["N", 0.8333, 0.6667, 0.0708], ["N", 0.8333, 0.1667, 0.0708], ["Ga", 0.0, 0.5, 0.1136], ["Ga", 0.1667, 0.8333, 0.1136], ["Ga", 0.0, 0.0, 0.1136], ["Ga", 0.1667, 0.3333, 0.1136], ["Ga", 0.3333, 0.6667, 0.1136], ["Ga", 0.3333, 0.1667, 0.1136], ["Ga", 0.5, 0.5, 0.1136], ["Ga", 0.6667, 0.8333, 0.1136], ["Ga", 0.5, 0.0, 0.1136], ["Ga", 0.6667, 0.3333, 0.1136], ["Ga", 0.8333, 0.6667, 0.1136], ["Ga", 0.8333, 0.1667, 0.1136], ["N", 0.1667, 0.6667, 0.1276], ["N", 0.3333, 1.0, 0.1276], ["N", 0.1667, 0.1667, 0.1276], ["N", 0.3333, 0.5, 0.1276], ["N", 0.5, 0.8333, 0.1276], ["N", 0.5, 0.3333, 0.1276], ["N", 0.6667, 0.6667, 0.1276], ["N", 0.8333, 1.0, 0.1276], ["N", 0.6667, 0.1667, 0.1276], ["N", 0.8333, 0.5, 0.1276], ["N", 0.0, 0.8333, 0.1276], ["N", 1.0, 0.3333, 0.1276], ["Ga", 0.1667, 0.6667, 0.1704], ["Ga", 0.3333, 1.0, 0.1704], ["Ga", 0.1667, 0.1667, 0.1704], ["Ga", 0.3333, 0.5, 0.1704], ["Ga", 0.5, 0.8333, 0.1704], ["Ga", 0.5, 0.3333, 0.1704], ["Ga", 0.6667, 0.6667, 0.1704], ["Ga", 0.8333, 1.0, 0.1704], ["Ga", 0.6667, 0.1667, 0.1704], ["Ga", 0.8333, 0.5, 0.1704], ["Ga", 0.0, 0.8333, 0.1704], ["Ga", 1.0, 0.3333, 0.1704], ["N", 0.0, 0.5, 0.1844], ["N", 0.1667, 0.8333, 0.1844], ["N", 0.0, 0.0, 0.1844], ["N", 0.1667, 0.3333, 0.1844], ["N", 0.3333, 0.6667, 0.1844], ["N", 0.3333, 0.1667, 0.1844], ["N", 0.5, 0.5, 0.1844], ["N", 0.6667, 0.8333, 0.1844], ["N", 0.5, 0.0, 0.1844], ["N", 0.6667, 0.3333, 0.1844], ["N", 0.8333, 0.6667, 0.1844], ["N", 0.8333, 0.1667, 0.1844], ["Ga", 0.0, 0.5, 0.2272], ["Ga", 0.1667, 0.8333, 0.2272], ["Ga", 0.0, 0.0, 0.2272], ["Ga", 0.1667, 0.3333, 0.2272], ["Ga", 0.3333, 0.6667, 0.2272], ["Ga", 0.3333, 0.1667, 0.2272], ["Ga", 0.5, 0.5, 0.2272], ["Ga", 0.6667, 0.8333, 0.2272], ["Ga", 0.5, 0.0, 0.2272], ["Ga", 0.6667, 0.3333, 0.2272], ["Ga", 0.8333, 0.6667, 0.2272], ["Ga", 0.8333, 0.1667, 0.2272], ["N", 0.1667, 0.6667, 0.2412], ["N", 0.3333, 1.0, 0.2412], ["N", 0.1667, 0.1667, 0.2412], ["N", 0.3333, 0.5, 0.2412], ["N", 0.5, 0.8333, 0.2412], ["N", 0.5, 0.3333, 0.2412], ["N", 0.6667, 0.6667, 0.2412], ["N", 0.8333, 1.0, 0.2412], ["N", 0.6667, 0.1667, 0.2412], ["N", 0.8333, 0.5, 0.2412], ["N", 0.0, 0.8333, 0.2412], ["N", 1.0, 0.3333, 0.2412], ["H", 0.3333, 1.0, 0.2636], ["H", 0.1667, 0.1667, 0.2636], ["H", 0.3333, 0.5, 0.2636], ["H", 0.5, 0.8333, 0.2636], ["H", 0.6667, 0.6667, 0.2636], ["H", 0.6667, 0.1667, 0.2636], ["H", 0.8333, 0.5, 0.2636], ["H", 0.0, 0.8333, 0.2636], ["H", 1.0, 0.3333, 0.2636], ["O", 0.2406, 0.3914, 0.8955], ["Er", 0.3153, 0.0046, 0.9347], ["Si", 0.5862, 0.5039, 0.8635], ["O", 0.1888, 0.6538, 0.6982], ["Si", 0.4889, 0.1918, 0.8723], ["O", 0.1527, 0.8362, 0.9597], ["O", 0.6444, 0.8001, 0.9642], ["Er", 0.3731, 0.2573, 0.8133], ["O", 0.7999, 0.6996, 0.6527], ["O", 0.3386, 0.16, 0.6553], ["O", 0.1372, 0.2474, 0.7583], ["O", 0.0646, 0.8008, 0.6596], ["Er", 0.1214, 0.9808, 0.8586], ["O", 0.319, 0.6434, 0.9608], ["Si", 0.1291, 0.2827, 0.8704], ["O", 0.377, 0.4339, 0.7914], ["O", 0.7902, 0.0374, 0.7631], ["Er", 0.8148, 0.2543, 0.8377], ["O", 0.7376, 0.7498, 0.919], ["O", 0.86, 0.1668, 0.652], ["O", 0.7422, 0.0347, 0.8336], ["O", 0.8339, 0.1503, 0.9611], ["Er", 0.082, 0.5781, 0.8651], ["Si", 0.6696, 0.6812, 0.9511], ["O", 0.2279, 0.6337, 0.8976], ["O", 0.9238, 0.8396, 0.7013], ["Si", 0.64, 0.6666, 0.6656], ["Er", 0.7541, 0.8633, 0.7295], ["O", 0.6883, 0.3817, 0.6524], ["O", 0.6065, 0.3996, 0.7978], ["O", 0.9068, 0.5757, 0.9159], ["Er", 0.6894, 0.1425, 0.9281], ["O", 0.2172, 0.5201, 0.7604], ["O", 0.9474, 0.9745, 0.8304], ["O", 0.8914, 0.4841, 0.8343], ["O", 0.7528, 0.5941, 0.8576], ["Si", 0.8804, 0.6254, 0.8358], ["O", 0.5236, 0.5062, 0.8951], ["O", 0.9992, 0.5102, 0.9619], ["O", 0.5214, 0.5176, 0.6512], ["O", 0.9628, 0.4656, 0.6535], ["Er", 0.6108, 0.9419, 0.7911], ["O", 0.6275, 0.1767, 0.8745], ["O", 0.0657, 0.1314, 0.8861], ["O", 0.276, 0.4259, 0.7113], ["O", 0.7751, 0.0139, 0.9113], ["O", 0.0239, 0.3527, 0.7238], ["Er", 0.6662, 0.467, 0.7219], ["Er", 0.5874, 0.5968, 0.7935], ["O", 0.8551, 0.5309, 0.6978], ["Er", 0.4165, 0.0732, 0.6873], ["O", 0.9019, 0.3373, 0.9183], ["O", 0.6777, 0.806, 0.8133], ["Er", 0.977, 0.7884, 0.9316], ["Er", 0.063, 0.7491, 0.71], ["O", 0.1715, 0.3223, 0.9554], ["O", 0.7675, 0.8485, 0.8695], ["O", 0.5056, 0.028, 0.9562], ["Si", 0.3266, 0.7504, 0.6764], ["Si", 0.171, 0.3825, 0.7396], ["O", 0.7753, 0.269, 0.6915], ["Er", 0.8571, 0.2516, 0.7569], ["Er", 0.1124, 0.4328, 0.6799], ["O", 0.5852, 0.0625, 0.6597], ["Er", 0.1654, 0.5069, 0.9351], ["O", 0.4344, 0.1978, 0.9053], ["Er", 0.2662, 0.9645, 0.7673], ["Er", 0.1932, 0.435, 0.8065], ["O", 0.2063, 0.2812, 0.8396], ["Er", 0.3742, 0.7213, 0.742], ["Si", 0.7386, 0.1143, 0.6764], ["O", 0.5327, 0.3401, 0.8549], ["O", 0.1405, 0.9255, 0.9024], ["Si", 0.7842, 0.9142, 0.8377], ["O", 0.6326, 0.7973, 0.6527], ["O", 0.5107, 0.5569, 0.8408], ["O", 0.6785, 0.1889, 0.7965], ["O", 0.4833, 0.2843, 0.7056], ["O", 0.0207, 0.3383, 0.8614], ["O", 0.3213, 0.8669, 0.655], ["Er", 0.0067, 0.0826, 0.7885], ["O", 0.4491, 0.8224, 0.7], ["O", 0.5335, 0.7941, 0.8959], ["Si", 0.6957, 0.854, 0.9], ["O", 0.9752, 0.9845, 0.6514], ["O", 0.7494, 0.6342, 0.7542], ["O", 0.0286, 0.7446, 0.8497], ["O", 0.3319, 0.1781, 0.9585], ["O", 0.2479, 0.5951, 0.8383], ["O", 0.9891, 0.9779, 0.9577], ["Si", 0.8185, 0.4123, 0.6728], ["Si", 0.9455, 0.8436, 0.6664], ["O", 0.7099, 0.3342, 0.7512], ["O", 0.2572, 0.9423, 0.7196], ["O", 0.9183, 0.8892, 0.7641], ["O", 0.3535, 0.0906, 0.8517], ["O", 0.8011, 0.6679, 0.964], ["O", 0.398, 0.8737, 0.7731], ["O", 0.5306, 0.5241, 0.9574], ["O", 0.4464, 0.1663, 0.7749], ["O", 0.7218, 0.35, 0.9545], ["O", 0.5667, 0.7544, 0.7592], ["Er", 0.3657, 0.346, 0.6782], ["O", 0.9665, 0.2807, 0.7983], ["Si", 0.6109, 0.2749, 0.7803], ["Si", 0.873, 0.4466, 0.9372], ["Er", 0.9824, 0.1338, 0.9333], ["O", 0.856, 0.6807, 0.8043], ["O", 0.1898, 0.3314, 0.653], ["O", 0.308, 0.6237, 0.6547], ["Si", 0.8988, 0.7362, 0.7705], ["Er", 0.3828, 0.3498, 0.928], ["O", 0.1878, 0.0582, 0.7993], ["Er", 0.3889, 0.6097, 0.8747], ["O", 0.6314, 0.6417, 0.7002], ["O", 0.039, 0.7406, 0.7583], ["O", 0.7469, 0.022, 0.7023]]}, "definitions": "The barrier for holes is the channel's valence edge less the insulator's, and that for electrons is the insulator's conduction edge less the channel's. By our own rule, the glass's valence edge passes over one filled level for every 20 anions, which in oxides usually puts it 0.2 to 0.7 eV under the highest, and with nitrogen can put it further. Its conduction edge passes over up to as many empty levels that are spread over fewer than ten atoms.", "run_times": ["r²SCAN and HSE06 on the channel's crystal in our DFT code (4 atoms): 11 s on 16 vCPUs (Intel Xeon).", "melt, quench and vibrations of the glass with PET-MAD, 6 runs (108 atoms): 852 to 1,133 s each on 4 vCPUs (Intel Xeon).", "r²SCAN relaxation of the glass in our DFT code, 6 runs (108 atoms): 168 to 344 s each on 16 vCPUs (AMD EPYC).", "levels of the glass in our DFT code, once with HSE06 and twice with dielectric-dependent PBE0, 6 runs (108 atoms): 267 to 700 s each on 16 vCPUs (AMD EPYC, Intel Xeon).", "melt and quench of the insulator on the channel with PET-MAD, 10 runs (285 atoms): 665 to 1,857 s each on 16 vCPUs (AMD EPYC, Intel Xeon).", "r²SCAN relaxation of the stack in our DFT code, 10 runs (375 atoms): 741 to 1,275 s each on 16 vCPUs (Intel Xeon)."]}